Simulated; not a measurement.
{"formula": "CsNa2Cu3P2", "space_group": "R-3m", "property": "orbital make-up of the electronic states", "method": {"name": "r²SCAN, with Löwdin's projections of the states", "program": "our DFT code", "known_error": "In our tests on 61 crystals, our DFT code and VASP agreed within 0.05 eV on a centre and 1 point on a share nine times in ten, but another choice of orbitals often changes a share by 10 to 60% of itself, and typically moves a centre by 0.1 eV, or by 0.3 for an early metal's d and 0.7 for a metal's p."}, "notes": ["Our DFT code projects the states on free atoms' orbitals, made orthogonal by Löwdin's method, and our own script averages over energy, so counts and shares are approximate.", "A shell's centre is the mean energy of the middle 80% of its filled states, over all its element's atoms, and its marks are the means around their 10% and 90% points. Its count includes its share of the bonds, so a formally empty shell has one too.", "Energies are from the valence-band top, and states are counted down to −12 eV, or −17 for Cs 5p and P 3p. A shell may have gaps between its marks, so its centre is a mean and needn't be a level. Weight in a distant band can pull a mark far out, and the centre too.", "The shares of the highest filled and the lowest empty state are means over any states that are degenerate with them. Those within 0.3 eV can differ, since a flatter band nearby can outweigh that state.", "The empty d shell of Cs isn't projected on, so the other atoms' shares take in part of that weight.", "These states are calculated without spin–orbit coupling, which would split Cs 5p."], "caution": "Some of these results are doubtful; see the notes after them.", "structure": {"cell": {"a": 5.228, "c": 23.025}, "sites": [["Cs", "3a", 0, 0, 0], ["Na", "6c", 0, 0, 0.4293], ["Cu", "9d", 0.5, 0, 0.5], ["P", "6c", 0, 0, 0.2391]], "relaxed_in": "r²SCAN", "starting_structure": "a calculated one, made by putting other elements into a structure from the Materials Project or the Crystallography Open Database and relaxing it with the learned potential PET-OMat"}, "values": {"filled_shells": {"Cs 5p": {"electrons_per_atom": 6.0, "centre_eV": -9.5, "lower_mark_eV": -9.8, "upper_mark_eV": -9.3}, "Cu 3d": {"electrons_per_atom": 9.8, "centre_eV": -2.74, "lower_mark_eV": -4.0, "upper_mark_eV": -1.6}, "P 3p": {"electrons_per_atom": 4.5, "centre_eV": -2.52, "lower_mark_eV": -4.6, "upper_mark_eV": -0.8}}, "shares_within_0.3_eV_of_the_valence_band_top_percent": {"P 3p": 44, "Cu 3d": 42, "the rest": 14}, "shares_within_0.3_eV_of_the_conduction_band_bottom_percent": {"P 3p": 11, "Cu 3d": 3, "the rest": 86}, "shares_of_the_highest_filled_state_percent": {"P 3p": 46, "Cu 3d": 43, "the rest": 11}, "shares_of_the_lowest_empty_state_percent": {"P 3p": 6, "the rest": 94}}, "ground_state": {"method": "r²SCAN", "program": "our DFT code", "energy_above_hull_meV_per_atom": 0, "magnetic_order": "none"}, "notes_on_the_results": {"notes": ["The highest energy at which Cs 5p holds most of the states is −9.10 eV, and the next band begins 4.00 eV above that.", "The rest of the states lies in shells that aren't named, such as most elements' outer s, or in no orbital, as between the atoms. At the conduction-band bottom it is so large that the named shells are a poor description. Most metals' empty p shells aren't projected on, so their neighbours' counts and shares take in part of that weight.", "The remaining notes are on the crystal's structure and ground state.", "At its size, the gap in r²SCAN is typically 20 to 40% too narrow, by our tests, and can be under half the real one."]}, "run_times": {"this_property": ["Our DFT code, r²SCAN single point with density of states (8 atoms, 7×7×7 k-mesh, 13×13×13 k-mesh for the density of states): 14 s on 16 vCPUs (AMD EPYC)."]}}